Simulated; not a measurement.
{"formula": "CdP2", "space_group": "Pna2_1", "property": "point defect", "of": {"defect": "C on P's site", "site": ["P", "4a", 0.0065, 0.726, 0.1489]}, "method": {"name": "r²SCAN supercell at one k-point, searched from several starting structures in PBEsol, corrected for its size, and set against HSE06's band edges", "program": "VASP 6.6.1, with our DFT code for the band edges and the permittivity, and pydefect 0.10.1 for the correction", "known_error": "Twenty-four acceptors' levels were 0.26 eV from measured ones on average, and mostly too deep; formation energies were 0.5 eV off for Schottky and Frenkel pairs, nearly all in halides, and a like calculation of neutral oxygen vacancies was 0.8 eV off."}, "notes": ["The remaining notes are on the crystal's structure and ground state.", "The gap in r²SCAN is typically 20 to 30% too narrow, by our tests."], "caution": "Some of these results are doubtful; see the notes after them.", "values": {"host_band_gap_eV": 2.11, "stable_charges": [1, 0, -1], "transition_levels": [{"charges": "+1/0", "above_valence_band_eV": 0.47, "below_conduction_band_eV": 1.64}, {"charges": "0/-1", "above_valence_band_eV": 0.57, "below_conduction_band_eV": 1.54}], "formation_energy_with_fermi_level_at_valence_band_top_eV": {"+1": 2.16, "0": 2.63, "-1": 3.2}, "formation_energy_with_fermi_level_in_mid_gap_eV": 2.14, "growth_for_these_energies": {"favours_the_defect": "most", "chemical_potentials_from_elements_at_0_K_eV": {"C": 0.0, "P": -0.27}, "in_equilibrium_with": ["elemental C", "solid Cd₃P₂ from the Materials Project"]}, "unpaired_electrons": {"+1": 0, "0": 1, "-1": 0}, "capture_of_a_carrier": {"charge_before": 0, "captures": "electron", "zero_phonon_line_eV": 1.54, "relaxation_energy_eV": 0.21, "mean_phonon_energy_meV": 46, "huang_rhys_factor": 4.6, "classical_barrier_to_nonradiative_capture_eV": 2.06, "emission_peak_if_radiative_eV": 1.33, "emission_width_at_300_K_eV": 0.28}}, "structure": {"cell": {"a": 9.931, "b": 5.434, "c": 5.202}, "sites": [["Cd", "4a", 0.1522, 0.1009, 0], ["P", "4a", 0.0065, 0.726, 0.1489], ["P", "4a", 0.12, 0.4409, 0.3456]], "relaxed_in": "r²SCAN", "starting_structure": "a measured one from the Crystallography Open Database"}, "ground_state": {"method": "r²SCAN", "program": "our DFT code", "energy_above_hull_meV_per_atom": 0, "magnetic_order": "none"}, "notes_on_the_results": {"notes": ["Charges from +1 to −1 were calculated, in a supercell of 48 atoms whose images lie 10.9 Å apart. There, at one mean-value k-point, away from Γ, VASP relaxed eight defect structures with PBEsol, and then, with r²SCAN, the best at each charge that the defect held. A relaxation stops, often at its first step in the second functional, once it is predicted to gain under 4 meV more in the first or 8 meV in the second, and that gain is counted. One that runs out of steps may have up to 50 meV left. The size correction (after Kumagai and Oba) uses a static permittivity of 10.4 to 11.0 by axis. Of two sites it is on the one that is lowest at a charge of −1, by 0.07 eV in PBEsol. Its other charges were started only there, and on another site its levels may differ.", "Aligned by the mean electrostatic potential, HSE06's valence-band top lies 0.28 eV below r²SCAN's, and its conduction-band bottom 0.20 eV above r²SCAN's, whose gap is 1.64 eV with the supercell's settings. Unless it is said below, a deep level stays put while those edges move, so its depth changes by that edge's shift.", "At a charge of −1, it has 2 P at 1.81 Å and 2 Cd at 2.30 to 2.33 Å, where P had 2 P at 2.17 to 2.21 Å and 2 Cd at 2.59 to 2.62 Å. At a charge of 0, with one unpaired electron and 33% of the atoms' spin on one C, it has 2 P at 1.80 Å and 2 Cd at 2.34 to 2.46 Å, where P had 2 P at 2.17 to 2.21 Å and 2 Cd at 2.59 to 2.62 Å. At a charge of +1, it has 2 P at 1.71 to 1.77 Å and 1 Cd at 2.30 Å, where P had 2 P at 2.17 to 2.21 Å and 2 Cd at 2.59 to 2.62 Å, and lies 0.7 Å off the site.", "At a charge of 0 the defect can capture an electron from the conduction-band bottom, which frees 1.54 eV. The atoms then move, by 1.9 amu^½ Å in mass-weighted distance, and give 0.21 eV to phonons, so the emission peaks at 1.33 eV. Of that relaxation, 0.04 eV is the correction for the cell's size, mostly for the ions' polarisation beyond it. The motion and its forces are only those within the cell. By the forces that set off that motion, the phonons' mean energy is 46 meV, and so the Huang–Rhys factor is 4.6. That makes the band 0.23 eV wide at half its height in the cold, and 0.28 eV at 300 K. The two states' parabolas cross 2.1 eV up, which is the classical barrier to capture without light. Any error in HSE06's gap passes into these energies. Stiff modes rule the phonons' mean energy, so the Huang–Rhys factor is a lower bound. In our tests in GaN, this method's emission peaks were 0.15 to 0.9 eV too low.", "The charge 0 is stable by only 0.05 eV, which is within this method's error, so it may not be stable at all. Only the nearest neighbours are listed, so longer bonds may be left out.", "Another form of this crystal is 1 meV per atom lower, so this one may be unstable to a distortion that this supercell can't hold."]}, "run_times": {"this_property": ["Our DFT code, r²SCAN single point (12 atoms, 36 k-points): 11 s on 4 vCPUs (AMD EPYC).", "Our DFT code, HSE06 single point with band energies (12 atoms, 54 k-points, bands at 8 k-points): 2.1 min on 16 vCPUs (AMD EPYC).", "Our DFT code, r²SCAN single point with band energies (12 atoms, 64 k-points, bands at 4 k-points): 14 s on 4 vCPUs (AMD EPYC).", "Our DFT code, r²SCAN DFPT Γ-point phonons, permittivity and Born charges with their ground state (12 atoms, 75 k-points, 75-point k-mesh for the density and further k-points of its own for the field's response): 48 s on 16 vCPUs (AMD EPYC).", "pydefect, finite-size charge corrections, 9 runs: 2 s each on 4 vCPUs (AMD EPYC), summing to 18 s.", "Its runs, timed or not, include those on the perfect crystal, and any on an element, but not those behind its hull of competing phases."]}}